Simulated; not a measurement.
{"formula": "GaSb", "space_group": "F-43m", "property": "the phonon spectrum, its stability, and the vibrational entropy and zero-point energy", "method": {"name": "harmonic phonons, starting from the crystal as relaxed in r²SCAN+rVV10", "program": "dft", "settings": {"functional": "PBEsol"}, "run_in": "PBEsol", "as_run": ["The crystal was first relaxed again in that method, from 28.43 to 28.53 Å³ per atom. There it has lost its gap, so these are the phonons of another electronic state."], "by_quantity": ["standard entropy: PBEsol, harmonic, at 298 K, on the crystal relaxed again in that", "heat capacity: PBEsol, harmonic, at constant volume, at 298 K, on the crystal relaxed again in that", "highest phonon at Γ without LO–TO splitting: PBEsol, harmonic, on the crystal relaxed again in that"], "in_general": "Force constants come from frozen waves, after relaxing the crystal again if the functional is another, and the LO–TO splitting from Born charges. Anharmonicity is left out, so a structure that heat keeps stable can have imaginary modes. Soft modes depend strongly on the cell, and therefore on the functional. Nine in ten simple crystals' entropies lie within 6% of measured ones (76 tests; CRC Handbook; Robie and Hemingway, 1995). The DFT code gives the forces and Born charges. Our own scripts find the force constants and frequencies at the calculated wavevectors. phonopy interpolates between them, and the scripts sum over its modes."}, "notes": ["Dispersion: every mode's frequency in cm⁻¹ along three lines from Γ, in the reciprocal axes of the conventional cell, up to the wave that doubles the primitive cell. A point with * is interpolated."], "values": {"has_no_imaginary_phonon_by_PBEsol": true, "lowest_optical_phonon_at_Γ_(negative_if_imaginary)_by_PBEsol_in_cm⁻¹": 220, "highest_phonon_at_Γ_without_the_LO_shift_by_PBEsol_in_cm⁻¹": 220, "lowest_phonon_among_the_waves_that_double_the_cell_(negative_if_imaginary)_by_PBEsol_in_cm⁻¹": 42, "most_imaginary_phonon_(negative_or_0_if_there_is_none)_by_PBEsol_in_cm⁻¹": 0, "top_of_the_phonon_spectrum_by_PBEsol_in_cm⁻¹": 222, "mean_phonon_frequency_by_PBEsol_in_cm⁻¹": 142, "ratio_of_the_lowest_phonon_gap's_upper_edge_to_its_lower_(1_if_there_is_no_gap)_by_PBEsol": 1.14, "zero-point_energy_by_PBEsol_in_meV_per_atom": 26.5, "vibrational_entropy_at_298_K_by_PBEsol_in_J/(K·mol_of_atoms)": 38.9, "harmonic_heat_capacity_at_298_K_by_PBEsol_in_J/(K·mol_of_atoms)": 23.8}, "structure": {"cell": {"a": 6.104}, "sites": [["Ga", "4a", 0, 0, 0], ["Sb", "4c", 0.25, 0.25, 0.25]], "relaxed_in": "r²SCAN+rVV10", "starting_structure": "a calculated one from the Materials Project"}, "notes_on_the_results": {"notes": ["Harmonic phonons with PBEsol, by frozen waves at 6 distinct wavevectors, interpolated by phonopy from a superlattice that is at least 12 Å across. The crystal was first relaxed again in that method, from 28.43 to 28.53 Å³ per atom. There it has lost its gap, so these are the phonons of another electronic state. The electrons are smeared by 0.15 eV, which weakens any anomaly that comes from the Fermi surface.", "Structure in PBEsol: {\"group\": \"F-43m\", \"cell\": {\"a\": 6.111}, \"sites\": [[\"Ga\", \"4a\", 0, 0, 0], [\"Sb\", \"4c\", 0.25, 0.25, 0.25]]} Neighbours: Ga has 4 Sb at 2.65 Å [tetrahedron]. Sb has 4 Ga at 2.65 Å [tetrahedron].", "Stability: no mode is imaginary at the wavevectors that were calculated, and the interpolation finds none between them, though it can miss a weak instability to a uniform strain.", "At Γ the optical modes are at 220 (×3) cm⁻¹. The whole spectrum's top is 222 cm⁻¹.", "On the zone's boundary, where a wave doubles the cell, the lowest mode at each point is 42 cm⁻¹ at L and 51 cm⁻¹ at X. The softest has 62% of its kinetic energy on Sb and 38% on Ga, and moves the atoms mostly across the wavevector.", "Branches, with each element's share of their kinetic energy: 3 from 0 to 156 cm⁻¹ (67% Sb, 33% Ga); 3 from 177 to 222 cm⁻¹ (67% Ga, 33% Sb). The gap between them is 21 cm⁻¹ wide, and the frequency of its upper edge is 1.14 times that of its lower edge.", "The mean frequency is 142 cm⁻¹. By element it is 159 for Ga and 125 for Sb. At 298 K the root-mean-square displacement along one axis is 0.113 Å for Ga and 0.104 Å for Sb.", "The zero-point energy is 26.5 meV per atom, and the vibrational free energy, with it, is −39 meV per atom at 298 K, −190 at 600 K and −450 at 1000 K. At 298 K the entropy is 38.9 and the heat capacity at constant volume 23.8 J/(K·mol of atoms), which is 95% of 3R. These leave out anharmonicity, thermal expansion and the electrons' part.", "Along (ζ, 0, 0), ζ = 0: 0 (×3), 220 (×3); ζ = 1/4*: 29 (×2), 53, 215 (×2), 222; ζ = 1/2: 49 (×2), 99, 207 (×2), 221; ζ = 3/4*: 53 (×2), 137, 204 (×2), 213; ζ = 1: 51 (×2), 156, 203, 204 (×2).", "Along (ζ, ζ, 0), ζ = 0: as above; ζ = 1/4*: 35, 44, 72, 212, 215, 218; ζ = 1/2: 52, 73, 119, 190, 208, 215; ζ = 3/4*: 56, 75, 141, 184, 203, 211; ζ = 1: 51 (×2), 156, 203, 204 (×2).", "Along (ζ, ζ, ζ), ζ = 0: as above; ζ = 1/8*: 24 (×2), 48, 217, 218 (×2); ζ = 1/4*: 38 (×2), 94, 210, 215 (×2); ζ = 3/8*: 42 (×2), 132, 202, 213 (×2); ζ = 1/2: 42 (×2), 150, 196, 213 (×2)."]}, "run_times": {"this_calculation": ["PBEsol single point, 4 runs (2 atoms): from 4 s (6×6×6 k-mesh) to 1.9 min (16×16×16 k-mesh) on 4 vCPUs (Intel Xeon), summing to 2.9 min.", "PBEsol single point, 7 runs: from 20 s (4 atoms, 2,048 k-points) to 1.9 min (8 atoms, 1,024 k-points) on 16 vCPUs (Intel Xeon), summing to 5.1 min.", "PBEsol relaxation, 2 runs (2 atoms): 10 s (15×15×15 k-mesh, 2 steps) and 28 s (12×12×12 k-mesh, 4 steps) on 4 vCPUs (Intel Xeon).", "phonopy, phonon spectrum and thermal properties from given force constants (2 atoms): 2 s on 4 vCPUs (AMD EPYC).", "phonopy, phonon dispersion from given force constants (2 atoms): 2 s on 4 vCPUs (AMD EPYC).", "Together these used 96 vCPU-minutes."]}}